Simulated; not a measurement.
{"formula": "CsMgPO4·6H2O", "space_group": "F-43m", "property": "phonon spectrum", "method": {"name": "harmonic phonons by finite displacements in r²SCAN", "program": "Our DFT code for the forces and phonopy 4.13 for the interpolation, with our own scripts for the force constants and sums", "known_error": "In our tests of r²SCAN, 11 of 136 crystals with a measured structure had an imaginary mode, and in 7 crystals whose lowest mode was at 20i to 73i cm⁻¹, VASP's lay within 9 cm⁻¹ of it."}, "notes": ["The force constants are from frozen waves at 3 distinct wavevectors, on a superlattice that is at least 14 Å across.", "The LO–TO splitting is from Born charges and ε∞ found by perturbation theory in our DFT code with r²SCAN.", "The zone's boundary is listed only where a wave doubles the cell.", "The dispersion's lines are in the reciprocal axes of the conventional cell, and run from Γ up to the wave that doubles the primitive cell. A point with * is interpolated, which is least sure for the lowest branches, and can make a real mode imaginary. At ζ = 0 the longitudinal modes have their shift for that direction.", "A negative frequency is an imaginary one.", "The remaining notes are on the crystal's structure and ground state.", "The gap in r²SCAN is typically 20 to 30% too narrow, by our tests."], "caution": "Some of these results are doubtful; see the notes after them.", "structure": {"cell": {"a": 10.019}, "sites": [["Cs", "4a", 0, 0, 0], ["Mg", "4c", 0.25, 0.25, 0.25], ["H", "48h", 0.1922, 0.1922, 0.5117], ["P", "4b", 0.5, 0.5, 0.5], ["O", "16e", 0.5891, 0.5891, 0.5891], ["O", "24g", 0.0439, 0.25, 0.25]], "relaxed_in": "r²SCAN", "starting_structure": "a measured one from the Crystallography Open Database"}, "values": {"has_imaginary_modes": true, "most_imaginary_frequency_cm-1": -67, "most_imaginary_at": "L", "highest_frequency_cm-1": 3396, "optical_frequencies_at_gamma_cm-1": [-46, -46, -46, 31, 31, 31, 97, 97, 97, 127, 127, 127, 218, 218, 218, 282, 282, 282, 294, 294, 317, 317, 317, 394, 444, 444, 444, 466, 466, 558, 558, 558, 715, 715, 715, 782, 821, 821, 821, 822, 822, 822, 890, 890, 890, 923, 932, 932, 938, 938, 938, 991, 991, 991, 1629, 1629, 1654, 1654, 1654, 1725, 3131, 3131, 3131, 3148, 3148, 3158, 3158, 3158, 3247, 3247, 3247, 3329], "frequencies_at_zone_boundary_cm-1": {"L": [-67, -40, -40, 23, 23, 28, 28, 42, 101, 117, 130, 130, 176, 176, 190, 222, 222, 229, 232, 232, 279, 304, 304, 311, 338, 338, 389, 428, 428, 454, 471, 471, 559, 559, 576, 707, 726, 726, 799, 799, 808, 830, 848, 848, 852, 865, 897, 901, 901, 913, 913, 924, 924, 965, 995, 995, 1055, 1638, 1638, 1647, 1647, 1676, 1702, 3131, 3135, 3135, 3144, 3144, 3164, 3164, 3227, 3243, 3243, 3249, 3383], "X": [-51, -51, -38, 18, 18, 33, 33, 37, 117, 136, 136, 172, 180, 180, 192, 210, 223, 227, 227, 250, 250, 302, 302, 306, 330, 372, 388, 403, 432, 458, 458, 491, 558, 558, 579, 710, 729, 729, 790, 790, 827, 843, 848, 848, 863, 864, 895, 898, 900, 900, 912, 912, 919, 978, 1003, 1003, 1037, 1630, 1651, 1655, 1655, 1660, 1696, 3134, 3134, 3136, 3143, 3160, 3160, 3172, 3208, 3241, 3245, 3245, 3396]}, "dispersion_cm-1": {"(ζ, 0, 0)": {"ζ = 0": [-46, -46, -46, 0, 0, 0, 31, 31, 49, 97, 97, 97, 127, 127, 128, 218, 218, 231, 282, 282, 282, 294, 294, 317, 317, 350, 394, 444, 444, 451, 466, 466, 558, 558, 566, 715, 715, 715, 782, 821, 821, 822, 822, 822, 846, 890, 890, 890, 923, 932, 932, 938, 938, 949, 991, 991, 1048, 1629, 1629, 1654, 1654, 1656, 1725, 3131, 3131, 3131, 3148, 3148, 3158, 3158, 3210, 3247, 3247, 3319, 3329], "ζ = 1/2*": [-51, -51, -42, -7, -7, 32, 32, 37, 92, 124, 124, 131, 149, 149, 152, 216, 216, 231, 242, 274, 274, 304, 308, 308, 336, 339, 391, 424, 451, 451, 453, 482, 557, 557, 572, 711, 721, 721, 801, 803, 803, 830, 836, 836, 855, 880, 897, 897, 904, 917, 923, 923, 926, 968, 999, 999, 1042, 1630, 1638, 1654, 1654, 1657, 1713, 3133, 3133, 3133, 3146, 3158, 3159, 3159, 3210, 3246, 3246, 3267, 3375], "ζ = 3/4*": [-51, -51, -39, 13, 13, 33, 33, 37, 111, 133, 133, 157, 171, 171, 178, 220, 220, 222, 227, 262, 262, 303, 303, 308, 329, 361, 389, 409, 440, 456, 456, 489, 558, 558, 577, 710, 727, 727, 794, 794, 818, 838, 844, 844, 862, 870, 897, 900, 900, 905, 914, 914, 922, 976, 1002, 1002, 1038, 1630, 1647, 1655, 1655, 1659, 1702, 3134, 3134, 3135, 3144, 3160, 3160, 3167, 3209, 3245, 3245, 3248, 3391], "ζ = 1": [-51, -51, -38, 18, 18, 33, 33, 37, 117, 136, 136, 172, 180, 180, 192, 210, 223, 227, 227, 250, 250, 302, 302, 306, 330, 372, 388, 403, 432, 458, 458, 491, 558, 558, 579, 710, 729, 729, 790, 790, 827, 843, 848, 848, 863, 864, 895, 898, 900, 900, 912, 912, 919, 978, 1003, 1003, 1037, 1630, 1651, 1655, 1655, 1660, 1696, 3134, 3134, 3136, 3143, 3160, 3160, 3172, 3208, 3241, 3245, 3245, 3396]}, "(ζ, ζ, 0)": {"ζ = 0": [-46, -46, -46, 0, 0, 0, 31, 31, 49, 97, 97, 97, 127, 127, 128, 218, 218, 231, 282, 282, 282, 294, 294, 317, 317, 350, 394, 444, 444, 451, 466, 466, 558, 558, 566, 715, 715, 715, 782, 821, 821, 822, 822, 822, 846, 890, 890, 890, 923, 932, 932, 938, 938, 949, 991, 991, 1048, 1629, 1629, 1654, 1654, 1656, 1725, 3131, 3131, 3131, 3148, 3148, 3158, 3158, 3210, 3247, 3247, 3319, 3329], "ζ = 1/2*": [-58, -48, -38, 24, 29, 29, 38, 48, 89, 124, 140, 156, 156, 162, 180, 212, 222, 230, 232, 257, 264, 298, 305, 319, 341, 341, 390, 426, 427, 457, 471, 472, 552, 560, 580, 709, 724, 727, 798, 798, 811, 829, 844, 846, 858, 867, 896, 900, 903, 908, 917, 920, 924, 968, 995, 1004, 1045, 1635, 1638, 1647, 1656, 1667, 1704, 3132, 3134, 3135, 3145, 3150, 3161, 3164, 3221, 3242, 3243, 3253, 3383], "ζ = 1": [-51, -51, -38, 18, 18, 33, 33, 37, 117, 136, 136, 172, 180, 180, 192, 210, 223, 227, 227, 250, 250, 302, 302, 306, 330, 372, 388, 403, 432, 458, 458, 491, 558, 558, 579, 710, 729, 729, 790, 790, 827, 843, 848, 848, 863, 864, 895, 898, 900, 900, 912, 912, 919, 978, 1003, 1003, 1037, 1630, 1651, 1655, 1655, 1660, 1696, 3134, 3134, 3136, 3143, 3160, 3160, 3172, 3208, 3241, 3245, 3245, 3396]}, "(ζ, ζ, ζ)": {"ζ = 0": [-46, -46, -46, 0, 0, 0, 31, 31, 49, 97, 97, 97, 127, 127, 128, 218, 218, 231, 282, 282, 282, 294, 294, 317, 317, 350, 394, 444, 444, 451, 466, 466, 558, 558, 566, 715, 715, 715, 782, 821, 821, 822, 822, 822, 846, 890, 890, 890, 923, 932, 932, 938, 938, 949, 991, 991, 1048, 1629, 1629, 1654, 1654, 1656, 1725, 3131, 3131, 3131, 3148, 3148, 3158, 3158, 3210, 3247, 3247, 3319, 3329], "ζ = 1/4*": [-58, -43, -43, 13, 13, 30, 30, 39, 76, 108, 123, 123, 143, 143, 156, 216, 216, 233, 258, 258, 280, 309, 309, 322, 322, 330, 392, 437, 437, 454, 468, 468, 559, 559, 571, 710, 720, 720, 796, 808, 808, 824, 835, 835, 848, 880, 897, 897, 907, 921, 921, 931, 931, 960, 993, 993, 1051, 1633, 1633, 1651, 1651, 1663, 1716, 3131, 3133, 3133, 3146, 3146, 3161, 3161, 3216, 3245, 3245, 3275, 3367], "ζ = 1/2": [-67, -40, -40, 23, 23, 28, 28, 42, 101, 117, 130, 130, 176, 176, 190, 222, 222, 229, 232, 232, 279, 304, 304, 311, 338, 338, 389, 428, 428, 454, 471, 471, 559, 559, 576, 707, 726, 726, 799, 799, 808, 830, 848, 848, 852, 865, 897, 901, 901, 913, 913, 924, 924, 965, 995, 995, 1055, 1638, 1638, 1647, 1647, 1676, 1702, 3131, 3135, 3135, 3144, 3144, 3164, 3164, 3227, 3243, 3243, 3249, 3383]}}, "density_of_states": {"bin_width_cm-1": 200, "percent_of_modes": [16, 16, 11, 6, 21, 2, 0, 0, 8, 0, 0, 0, 0, 0, 0, 9, 7], "percent_imaginary": 4.1}, "mean_frequency_cm-1": null, "zero_point_energy_meV_per_atom": null, "vibrational_entropy_J_per_K_mol_atoms": null, "isochoric_heat_capacity_J_per_K_mol_atoms": null}, "ground_state": {"method": "r²SCAN", "program": "our DFT code", "energy_above_hull_meV_per_atom": 0, "magnetic_order": "none"}, "notes_on_the_results": {"notes": ["There are imaginary modes at 3 of the 3 wavevectors that were calculated. The lowest calculated mode is 67i cm⁻¹ at L. It has 98% of its kinetic energy on O, and moves the atoms mostly across the wavevector. O moves furthest. So the crystal would distort at 0 K, unless zero-point motion prevents it. Heat can make such a structure stable, which harmonic phonons can't show.", "The optical frequencies at Γ are without the shift of the longitudinal modes, which takes none above the highest.", "The sums over the modes don't count as values, since they need every mode to be real. With every imaginary mode, which is 4.1% of all, taken as a real one of the same size, the sums over the zone give a mean frequency of 1016 cm⁻¹, a zero-point energy of 188.9 meV per atom, and at 298 K an entropy of 15.3 and a heat capacity of 12.1 J/(K·mol of atoms). The lowest gap in the spectrum runs from 192 to 209 cm⁻¹."]}, "run_times": {"this_property": ["Our DFT code, r²SCAN single point (25 atoms, 4×4×4 k-mesh): 14 s on 4 vCPUs (AMD EPYC).", "Our DFT code, r²SCAN single point, 38 runs: from 7 s (25 atoms, 4×4×4 k-mesh) to 21 s (50 atoms, 32 k-points) on 16 vCPUs, summing to 8.9 min.", "Our DFT code, r²SCAN DFPT permittivity and Born charges with their ground state (25 atoms, 4×4×4 k-mesh, further k-points of its own for the field's response): 10 s on 16 vCPUs (AMD EPYC).", "phonopy, phonon spectrum and thermal properties from given force constants (25 atoms): 4 s on 4 vCPUs (AMD EPYC).", "phonopy, phonon density of states from given force constants (25 atoms): 3 s on 4 vCPUs (AMD EPYC).", "phonopy, phonon dispersion from given force constants (25 atoms): 2 s on 4 vCPUs (AMD EPYC).", "Together these used 2.4 vCPU-hours."]}}